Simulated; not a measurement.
{"formula": "CrV2O4", "space_group": "I4_1/a", "property": "Bader charges", "method": {"name": "r²SCAN+U (U = 1 eV on Cr and 1 eV on V), with Bader's analysis of the density", "program": "our DFT code", "known_error": "In our tests on over 100 crystals, our DFT code's and VASP's mean charges of an element differed by 0.01 e in the median, and by about 0.3 e at most, in perchlorates, where our DFT code's match a calculation with all the electrons."}, "notes": ["A Bader charge is not an oxidation state: in a salt it's usually smaller, and in an alloy it also counts how the atoms share the space.", "Our own script averages the atoms' charges, and gives any maximum of the density on a bond between two like atoms of a non-metal or metalloid to those atoms.", "The remaining notes are on the crystal's structure and ground state.", "In our tests on oxides, the gap in r²SCAN with a U missed measured ones by 0.5 eV on average, and was about as often too wide as too narrow.", "r²SCAN+U can choose the wrong magnetic order, or give one to a crystal that really has none.", "With a U, an order of the d orbitals can distort a crystal far more than it really does."], "caution": "The crystal's structure or ground state is in some doubt; see the notes after the results.", "values": {"mean_charges_e": {"Cr": 1.51, "V": 1.9, "O": -1.33}, "mean_basin_volumes_Å3": {"Cr": 10.9, "V": 8.0, "O": 11.9}}, "structure": {"origin_choice": 2, "cell": {"a": 6.314, "c": 7.484}, "sites": [["Cr", "4a", 0, 0.25, 0.125], ["V", "8d", 0, 0, 0.5], ["O", "16f", 0.0067, 0.044, 0.7653]], "relaxed_in": "r²SCAN+U (U = 1 eV on Cr and 1 eV on V)", "starting_structure": "a calculated one from the Open Quantum Materials Database"}, "ground_state": {"method": "r²SCAN+U", "program": "our DFT code", "energy_above_hull_meV_per_atom": 94, "magnetic_order": "ferromagnetic"}, "notes_on_the_results": {"notes": ["The remaining notes are on the crystal's structure and ground state.", "The crystal's structure is within 0.1 Å of space group I4_1/amd.", "The crystal's relaxation began in space group I4_1/amd with 14 atoms in the primitive cell, and didn't keep that symmetry.", "Another structure of this formula, one built by analogy in space group Imma, lies 62 meV per atom below the crystal.", "The lowest calculated mixture of competing phases rests on the fitted energy of Cr, with which that metal's compounds are usually off by 0.1 eV for each of its atoms, and seldom by over 0.3. Alloys and other metal-rich compounds of Cr are left out in r²SCAN+U, and one of them might lower the mixture."]}, "run_times": {"this_property": ["Our DFT code, r²SCAN+U single point with Bader charges (14 atoms, 288 k-points, spin-polarised): 26 s on 16 vCPUs (Intel Xeon)."]}}